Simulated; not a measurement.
{"material": "Pd₂Si on ZnTe(110)", "family": "semiconductors under one contact", "design": {"semiconductor": "ZnTe", "face": "(110)", "contact": "Pd2Si"}, "name": "Pd₂Si on ZnTe(110)", "semiconductor": "ZnTe", "semiconductor_face": "(110)", "contact": "Pd2Si", "contact_structure": "Fe₂P type", "contact_space_group": "P-62m", "spin": "none, so any magnetic order is left out", "terminating_element": null, "segregated_element": null, "method": "Periodic cells of alternating semiconductor and contact, each with two interfaces and its own orientation of the contact, which takes the strain. The learned potential PET-MAD chose each cell's endings and arrangement. Our DFT code then relaxed all but the semiconductor's middle in r²SCAN (PAW, 480 eV). A barrier joins r²SCAN's Fermi level to the bulk's HSE06 band edges through the electrostatic potential in that middle, with spin–orbit coupling in the valence edge. It and the interface energy are means of the cell's two interfaces. The interface energy is against the bulk semiconductor and the strained contact, whose strain energy is the learned potential's, at the chemical potentials given, which are in the middle of any range that is left free, and against the pure element for any added atoms. That with no reservoir has each cell at the potentials that favour it least, of those that the two crystals allow. A relaxation has settled once its forces are under 0.12 eV/Å and the next step promises under 0.03 eV, or once they are under 0.35 eV/Å and two steps have gained under 0.03 eV.", "check_against_measurements": {"summary": "The calculated electron barriers were compared with 84 published values, for cleanly laid metals and a few silicides on 16 semiconductors, and their difference between two semiconductors under one contact was 0.42 eV off (root mean square), or 0.38 eV without two partly finished cases. Diamond, SiC, GaN and ZnO were then set aside, as their barriers had been 0.6 to 1.2 eV off in separate checks of changing the contact, and on the other eleven it was 0.30 eV off, against 0.58 eV for predicting none, with barriers that were 0.16 eV too low on average, and nearly 0.4 eV on ZnS, ZnTe and CdTe. The difference between two contacts on one III–V crystal was worse than predicting none, and so was that between two nitrides or other such compounds on Si or Ge. On Ge, counting a later comparison, six of the seven contacts that were calculated under 0.35 eV measure 0.49 to 0.60. The ordered alloys, InAs, GaSb, AlSb, AlP, BP, BAs, BeTe, CdSe, the polar faces of CdS, compound contacts on any of these but Si and Ge, hole barriers, interface energies and the effect of changing the face are unchecked.", "properties": {"electron barrier": {"bar": "missed, with an error in a change of 0.42 eV, against a bar of 0.40 and 1.50 for predicting no change, once two partly finished cases are counted", "least_change_taken_as_resolved": "0.45 eV"}}, "failed": {"a barrier's change between two contacts on one III–V crystal": "an error in a change of 0.22 eV, against a bar of 0.40 and 0.17 for predicting no change", "a barrier's change between two nitrides or other such compounds on Si or Ge": "an error in a change of 0.36 eV, against a bar of 0.40 and 0.26 for predicting no change"}}, "notes": ["every interface is clean and at 0 K; the search lets the outer 3 to 4 Å of each crystal mix, which for a reactive metal can take up most or all of the contact, as that may be only 11 Å thick", "the search is short and can miss the lowest arrangement, and the barriers have no image lowering or band bending", "the k-mesh is shifted to leave out the zone's centre, so states at a band's very edge aren't sampled; a negative barrier means that the Fermi level lies in the band, and its size is rough", "VASP supplied the band edges' small steps from the k-mesh to the true extrema, and the spin–orbit shift"], "caution": "Some of these results are doubtful; see the notes after them.", "electron_barrier_eV": 1.17, "hole_barrier_eV": 0.79, "hse06_band_gap_eV": 1.96, "interface_energy_J_per_m2": 0.82, "interface_energy_with_no_reservoir_J_per_m2": 1.43, "values_are": "means over the cells", "cells_without_a_result": 0, "barrier_standard_error_eV": 0.07, "barrier_standard_error_is": "from the 0.14 eV by which such a contact's cells usually scatter", "chemical_potentials_against_the_elements_eV": {"Zn": -0.57, "Te": -0.57, "Pd": -0.52, "Si": -1.04}, "cells": [{"contact_face": "(11-20)", "contact_strains_percent": [7.0, -5.5], "area_angstrom2": 79.3, "formula": "Pd48Si18Te39Zn39", "electron_barrier_eV": 1.04, "hole_barrier_eV": 0.92, "interface_energy_J_per_m2": 0.77, "rough_electron_barriers_at_the_semiconductors_upper_and_lower_faces_from_the_field_in_its_middle_eV": [0.92, 1.16], "k_mesh": [4, 4, 1], "largest_force_eV_per_angstrom": 0.066, "relaxation_settled": true, "thickest_mixed_layer_angstrom": 0.0, "contact_atoms": 66, "contact_atoms_over_3.6_angstrom_from_the_semiconductors": 41, "structure_from_the_learned_potential": {"lattice_angstrom": [[4.324, 6.115, 0.0], [-8.647, 6.115, 0.0], [-4.164, 0.262, 39.829]], "species": ["Pd", "Pd", "Pd", "Pd", "Si", "Si", "Si", "Si", "Si", "Si", "Pd", "Pd", "Pd", "Pd", "Pd", "Pd", "Pd", "Pd", "Pd", "Pd", "Pd", "Pd", "Zn", "Zn", "Zn", "Te", "Te", "Te", "Te", "Te", "Te", "Zn", "Zn", "Zn", "Zn", "Te", "Zn", "Zn", "Te", "Te", "Te", "Te", "Te", "Zn", "Zn", "Zn", "Te", "Te", "Te", "Zn", "Zn", "Zn", "Te", "Te", "Te", "Zn", "Zn", "Zn", "Te", "Te", "Te", "Zn", "Zn", "Zn", "Te", "Te", "Te", "Zn", "Zn", "Zn", "Te", "Te", "Te", "Zn", "Zn", "Zn", "Zn", "Zn", "Zn", "Te", "Te", "Te", "Zn", "Te", "Zn", "Zn", "Te", "Te", "Zn", "Zn", "Zn", "Te", "Te", "Te", "Te", "Te", "Te", "Zn", "Zn", "Zn", "Pd", "Pd", "Pd", "Pd", "Pd", "Pd", "Pd", "Pd", "Pd", "Pd", "Pd", "Pd", "Si", "Si", "Si", "Si", "Si", "Si", "Pd", "Pd", "Pd", "Pd", "Pd", "Pd", "Pd", "Pd", "Pd", "Pd", "Pd", "Pd", "Si", "Si", "Si", "Si", "Si", "Si", "Pd", "Pd", "Pd", "Pd", "Pd", "Pd", "Pd", "Pd"], "cartesian_positions_angstrom": [[-2.386, 7.081, -16.513], [-4.689, 3.828, -16.488], [-0.173, 5.436, -16.46], [-2.384, 2.287, -16.44], [-2.405, 4.654, -15.654], [1.593, 4.116, -15.56], [-4.193, 8.34, -15.576], [-0.535, 1.076, -15.556], [-6.463, 5.123, -15.549], [-0.231, 7.727, -15.453], [-6.726, 7.724, -15.066], [-4.555, 10.781, -14.993], [-4.304, 6.012, -14.873], [-0.539, 3.369, -14.626], [1.634, 6.355, -14.521], [-2.078, 9.025, -14.41], [-1.424, 6.112, -13.967], [-3.487, 3.4, -13.917], [1.831, 3.885, -13.228], [-6.495, 5.432, -13.212], [-0.247, 0.934, -13.2], [-4.525, 8.283, -13.198], [-4.499, 10.748, -12.385], [-3.975, 5.573, -12.379], [0.366, 5.77, -12.184], [-2.4, 1.879, -11.978], [-2.211, 7.708, -11.936], [-6.736, 7.729, -11.824], [-4.338, 4.666, -9.821], [0.004, 4.659, -9.754], [-4.336, 10.623, -9.709], [-2.169, 3.164, -9.662], [-2.109, 9.194, -9.654], [2.104, 3.098, -9.524], [-4.312, 6.101, -7.584], [-2.158, 1.547, -7.583], [4.296, 6.104, -7.569], [0.016, 6.132, -7.548], [-2.152, 7.628, -7.553], [-6.501, 7.584, -7.507], [-4.324, 4.586, -5.405], [-4.324, 10.701, -5.405], [0.0, 4.586, -5.405], [-2.162, 9.172, -5.405], [-6.486, 9.172, -5.405], [-2.162, 3.057, -5.405], [-2.162, 7.643, -3.243], [-6.486, 7.643, -3.243], [-2.162, 1.529, -3.243], [-4.324, 6.115, -3.243], [-8.647, 6.115, -3.243], [0.0, 6.115, -3.243], [-4.324, 4.586, -1.081], [-4.324, 10.701, -1.081], [0.0, 4.586, -1.081], [-2.162, 9.172, -1.081], [-6.486, 9.172, -1.081], [-2.162, 3.057, -1.081], [-2.162, 7.643, 1.081], [-6.486, 7.643, 1.081], [-2.162, 1.529, 1.081], [-4.324, 6.115, 1.081], [-8.647, 6.115, 1.081], [0.0, 6.115, 1.081], [-4.324, 4.586, 3.243], [-4.324, 10.701, 3.243], [0.0, 4.586, 3.243], [-2.162, 9.172, 3.243], [-6.486, 9.172, 3.243], [-2.162, 3.057, 3.243], [-2.162, 7.643, 5.405], [-6.486, 7.643, 5.405], [-2.162, 1.529, 5.405], [-4.324, 6.115, 5.405], [-8.647, 6.115, 5.405], [0.0, 6.115, 5.405], [-2.162, 3.064, 7.539], [-2.146, 9.183, 7.552], [-6.499, 9.157, 7.558], [-4.335, 10.677, 7.571], [-4.309, 4.602, 7.577], [-0.004, 4.585, 7.574], [-4.277, 6.174, 9.702], [-6.51, 7.569, 9.69], [-0.006, 6.14, 9.703], [4.278, 6.091, 9.718], [2.151, 7.632, 9.693], [-2.127, 7.699, 9.757], [-2.166, 3.093, 11.763], [-2.101, 9.384, 11.787], [-6.505, 9.063, 11.814], [0.029, 4.54, 11.838], [-4.224, 4.723, 11.911], [-4.403, 10.658, 11.908], [-6.707, 7.592, 14.17], [-2.194, 1.793, 14.139], [-1.859, 8.299, 14.29], [-0.112, 5.001, 14.401], [-4.048, 5.489, 14.492], [-4.791, 10.641, 14.561], [-6.576, 4.912, 15.248], [-4.331, 8.005, 15.27], [-3.943, 3.12, 15.829], [1.61, 3.766, 15.957], [-1.792, 6.078, 16.016], [-0.58, 0.635, 16.062], [-1.166, 3.365, 16.063], [0.971, 6.493, 16.114], [-6.595, 7.28, 16.903], [-2.176, 8.724, 16.953], [-4.361, 5.642, 16.993], [-4.464, 10.29, 17.013], [-6.58, 4.945, 17.713], [-4.388, 7.97, 17.782], [-2.582, 4.326, 17.684], [2.367, 5.448, 17.701], [0.251, 2.427, 17.715], [-0.392, 7.466, 17.763], [-0.112, 4.923, 18.313], [-2.261, 1.87, 18.388], [-8.313, 6.193, 18.967], [-6.124, 9.168, 19.047], [-4.835, 3.673, 18.99], [-2.677, 6.776, 19.037], [-5.509, 6.416, 19.437], [-3.3, 9.543, 19.446], [-0.044, 2.622, 20.071], [2.113, 5.639, 20.055], [-2.313, 4.198, 20.066], [-0.132, 7.251, 20.111], [-2.238, 1.864, 20.946], [-0.105, 4.936, 20.917], [-4.064, 5.445, 21.021], [-1.901, 8.51, 21.03], [-6.906, 7.491, 20.985], [-4.773, 10.499, 20.999], [-6.577, 4.918, 21.698], [-4.372, 7.958, 21.597], [-4.016, 3.118, 22.158], [-1.834, 6.156, 22.143], [-0.441, 0.588, 22.073], [1.619, 3.717, 22.146], [-1.179, 3.392, 22.626], [1.014, 6.462, 22.629]]}, "structure_relaxed_in_r2scan": {"lattice_angstrom": [[4.324, 6.115, 0.0], [-8.647, 6.115, 0.0], [-4.162, 0.262, 39.836]], "species": ["Pd", "Pd", "Pd", "Pd", "Si", "Si", "Si", "Si", "Si", "Si", "Pd", "Pd", "Pd", "Pd", "Pd", "Pd", "Pd", "Pd", "Pd", "Pd", "Pd", "Pd", "Zn", "Zn", "Zn", "Te", "Te", "Te", "Te", "Te", "Te", "Zn", "Zn", "Zn", "Zn", "Te", "Zn", "Zn", "Te", "Te", "Te", "Te", "Te", "Zn", "Zn", "Zn", "Te", "Te", "Te", "Zn", "Zn", "Zn", "Te", "Te", "Te", "Zn", "Zn", "Zn", "Te", "Te", "Te", "Zn", "Zn", "Zn", "Te", "Te", "Te", "Zn", "Zn", "Zn", "Te", "Te", "Te", "Zn", "Zn", "Zn", "Zn", "Zn", "Zn", "Te", "Te", "Te", "Zn", "Te", "Zn", "Zn", "Te", "Te", "Zn", "Zn", "Zn", "Te", "Te", "Te", "Te", "Te", "Te", "Zn", "Zn", "Zn", "Pd", "Pd", "Pd", "Pd", "Pd", "Pd", "Pd", "Pd", "Pd", "Pd", "Pd", "Pd", "Si", "Si", "Si", "Si", "Si", "Si", "Pd", "Pd", "Pd", "Pd", "Pd", "Pd", "Pd", "Pd", "Pd", "Pd", "Pd", "Pd", "Si", "Si", "Si", "Si", "Si", "Si", "Pd", "Pd", "Pd", "Pd", "Pd", "Pd", "Pd", "Pd"], "cartesian_positions_angstrom": [[-2.431, 7.086, -16.523], [-4.678, 3.83, -16.493], [-0.189, 5.426, -16.477], [-2.36, 2.292, -16.459], [-2.421, 4.668, -15.679], [1.599, 4.126, -15.569], [-4.224, 8.362, -15.533], [-0.523, 1.085, -15.535], [-6.482, 5.116, -15.55], [-0.232, 7.711, -15.494], [-6.732, 7.726, -15.023], [-4.55, 10.798, -14.98], [-4.342, 6.022, -14.874], [-0.522, 3.385, -14.611], [1.627, 6.361, -14.562], [-2.074, 9.03, -14.44], [-1.464, 6.122, -13.979], [-3.455, 3.37, -13.947], [1.856, 3.889, -13.236], [-6.5, 5.426, -13.195], [-0.302, 0.931, -13.171], [-4.508, 8.26, -13.143], [-4.479, 10.731, -12.388], [-3.948, 5.511, -12.396], [0.383, 5.752, -12.233], [-2.439, 1.905, -11.949], [-2.191, 7.693, -11.926], [-6.776, 7.73, -11.85], [-4.33, 4.676, -9.801], [0.018, 4.662, -9.762], [-4.333, 10.608, -9.706], [-2.157, 3.172, -9.658], [-2.093, 9.196, -9.662], [2.108, 3.093, -9.539], [-4.305, 6.112, -7.588], [-2.15, 1.551, -7.572], [4.297, 6.102, -7.582], [0.022, 6.128, -7.566], [-2.141, 7.634, -7.546], [-6.5, 7.586, -7.505], [-4.324, 4.586, -5.405], [-4.324, 10.701, -5.405], [0.0, 4.586, -5.405], [-2.162, 9.172, -5.405], [-6.486, 9.172, -5.405], [-2.162, 3.057, -5.405], [-2.162, 7.643, -3.243], [-6.486, 7.643, -3.243], [-2.162, 1.529, -3.243], [-4.324, 6.115, -3.243], [-8.647, 6.115, -3.243], [0.0, 6.115, -3.243], [-4.324, 4.586, -1.081], [-4.324, 10.701, -1.081], [0.0, 4.586, -1.081], [-2.162, 9.172, -1.081], [-6.486, 9.172, -1.081], [-2.162, 3.057, -1.081], [-2.162, 7.643, 1.081], [-6.486, 7.643, 1.081], [-2.162, 1.529, 1.081], [-4.324, 6.115, 1.081], [-8.647, 6.115, 1.081], [0.0, 6.115, 1.081], [-4.324, 4.586, 3.243], [-4.324, 10.701, 3.243], [0.0, 4.586, 3.243], [-2.162, 9.172, 3.243], [-6.486, 9.172, 3.243], [-2.162, 3.057, 3.243], [-2.162, 7.643, 5.405], [-6.486, 7.643, 5.405], [-2.162, 1.529, 5.405], [-4.324, 6.115, 5.405], [-8.647, 6.115, 5.405], [0.0, 6.115, 5.405], [-2.163, 3.063, 7.548], [-2.143, 9.184, 7.559], [-6.5, 9.156, 7.568], [-4.335, 10.676, 7.566], [-4.306, 4.607, 7.574], [-0.003, 4.586, 7.567], [-4.269, 6.174, 9.712], [-6.511, 7.559, 9.686], [-0.012, 6.135, 9.711], [4.269, 6.082, 9.727], [2.148, 7.629, 9.692], [-2.126, 7.707, 9.754], [-2.175, 3.086, 11.78], [-2.111, 9.385, 11.81], [-6.494, 9.049, 11.826], [0.031, 4.524, 11.819], [-4.228, 4.721, 11.905], [-4.409, 10.659, 11.907], [-6.674, 7.538, 14.147], [-2.188, 1.842, 14.168], [-1.884, 8.337, 14.296], [-0.106, 4.963, 14.392], [-4.011, 5.459, 14.49], [-4.809, 10.669, 14.554], [-6.564, 4.9, 15.261], [-4.333, 7.997, 15.26], [-3.89, 3.097, 15.933], [1.645, 3.784, 15.96], [-1.815, 6.056, 15.986], [-0.617, 0.654, 16.091], [-1.137, 3.384, 16.097], [0.964, 6.466, 16.122], [-6.591, 7.272, 16.873], [-2.183, 8.722, 16.946], [-4.372, 5.646, 16.973], [-4.448, 10.3, 16.984], [-6.575, 4.94, 17.743], [-4.391, 7.976, 17.769], [-2.58, 4.377, 17.694], [2.385, 5.43, 17.706], [0.268, 2.408, 17.74], [-0.415, 7.456, 17.77], [-0.105, 4.931, 18.319], [-2.276, 1.888, 18.372], [-8.308, 6.228, 18.946], [-6.13, 9.152, 19.028], [-4.836, 3.651, 18.978], [-2.677, 6.811, 19.036], [-5.503, 6.417, 19.427], [-3.319, 9.558, 19.446], [-0.042, 2.643, 20.093], [2.109, 5.626, 20.052], [-2.309, 4.228, 20.066], [-0.135, 7.237, 20.123], [-2.239, 1.868, 20.917], [-0.107, 4.942, 20.96], [-4.075, 5.445, 21.01], [-1.91, 8.502, 21.015], [-6.902, 7.496, 20.975], [-4.795, 10.479, 21.006], [-6.587, 4.926, 21.7], [-4.374, 7.952, 21.613], [-4.014, 3.138, 22.112], [-1.858, 6.164, 22.13], [-0.435, 0.55, 22.01], [1.627, 3.734, 22.155], [-1.182, 3.38, 22.644], [1.022, 6.481, 22.645]]}}, {"contact_face": "(10-10)", "contact_strains_percent": [-1.2, -5.5], "area_angstrom2": 105.8, "formula": "Pd80Si35Te48Zn41", "electron_barrier_eV": 1.35, "hole_barrier_eV": 0.61, "interface_energy_J_per_m2": 0.77, "k_mesh": [4, 2, 1], "largest_force_eV_per_angstrom": 0.085, "relaxation_settled": true, "thickest_mixed_layer_angstrom": 0.0, "contact_atoms": 115, "contact_atoms_over_3.6_angstrom_from_the_semiconductors": 81, "structure_from_the_learned_potential": {"lattice_angstrom": [[0.0, 6.115, 0.0], [-17.295, 0.0, 0.0], [4.717, -3.001, 39.515]], "species": ["Pd", "Pd", "Pd", "Pd", "Pd", "Pd", "Pd", "Pd", "Pd", "Pd", "Si", "Si", "Si", "Si", "Pd", "Pd", "Si", "Pd", "Pd", "Pd", "Pd", "Pd", "Pd", "Pd", "Pd", "Zn", "Te", "Te", "Te", "Te", "Te", "Te", "Te", "Te", "Zn", "Zn", "Zn", "Zn", "Zn", "Zn", "Zn", "Zn", "Te", "Te", "Te", "Te", "Te", "Te", "Te", "Te", "Zn", "Zn", "Zn", "Zn", "Te", "Te", "Te", "Te", "Zn", "Zn", "Zn", "Zn", "Te", "Te", "Te", "Te", "Zn", "Zn", "Zn", "Zn", "Te", "Te", "Te", "Te", "Zn", "Zn", "Zn", "Zn", "Te", "Te", "Te", "Te", "Zn", "Zn", "Zn", "Zn", "Te", "Te", "Te", "Te", "Zn", "Zn", "Zn", "Zn", "Te", "Te", "Te", "Te", "Zn", "Zn", "Zn", "Zn", "Zn", "Zn", "Zn", "Zn", "Te", "Te", "Te", "Te", "Te", "Te", "Te", "Te", "Pd", "Pd", "Pd", "Pd", "Pd", "Pd", "Pd", "Pd", "Si", "Si", "Si", "Si", "Pd", "Pd", "Si", "Pd", "Pd", "Pd", "Pd", "Pd", "Pd", "Pd", "Pd", "Pd", "Pd", "Si", "Si", "Si", "Si", "Si", "Pd", "Pd", "Pd", "Pd", "Pd", "Pd", "Pd", "Pd", "Pd", "Pd", "Si", "Si", "Si", "Si", "Si", "Pd", "Pd", "Pd", "Pd", "Pd", "Pd", "Pd", "Pd", "Pd", "Pd", "Si", "Si", "Si", "Si", "Si", "Pd", "Pd", "Pd", "Pd", "Pd", "Pd", "Pd", "Pd", "Pd", "Pd", "Si", "Si", "Si", "Si", "Si", "Pd", "Pd", "Pd", "Pd", "Pd", "Pd", "Pd", "Pd", "Pd", "Pd", "Si", "Si", "Si", "Si", "Si"], "cartesian_positions_angstrom": [[-10.5, 5.036, -15.528], [-6.782, 5.035, -15.534], [-13.787, 5.044, -15.475], [-3.505, 5.042, -15.482], [0.003, 5.018, -15.479], [-8.639, 0.664, -14.534], [-1.724, 0.69, -14.336], [-15.569, 0.691, -14.331], [-12.131, 0.69, -14.134], [-5.153, 0.69, -14.131], [-8.64, 4.388, -14.064], [-1.696, 4.409, -13.852], [-15.595, 4.407, -13.846], [-12.125, 4.397, -13.748], [-10.351, 2.788, -13.808], [-6.929, 2.789, -13.811], [-5.161, 4.399, -13.748], [-13.876, 2.811, -13.709], [-3.41, 2.811, -13.711], [-0.0, 2.775, -13.56], [-10.198, 5.266, -12.492], [-7.088, 5.266, -12.49], [-0.001, 5.471, -12.442], [-3.354, 5.324, -12.392], [-13.931, 5.327, -12.394], [-8.644, 1.416, -12.095], [-2.014, 1.508, -11.763], [-15.27, 1.51, -11.761], [-6.099, 1.515, -11.593], [-11.189, 1.516, -11.594], [-8.647, 4.658, -9.903], [-17.293, 4.582, -9.82], [-13.056, 4.634, -9.806], [-4.234, 4.635, -9.806], [-15.156, 3.112, -9.528], [-2.133, 3.112, -9.527], [-10.843, 3.235, -9.533], [-6.447, 3.238, -9.532], [-17.295, 6.055, -7.611], [-8.648, 6.092, -7.622], [-12.988, 6.098, -7.593], [-4.308, 6.099, -7.593], [-10.814, 1.516, -7.542], [-6.482, 1.516, -7.543], [-15.151, 1.48, -7.512], [-2.144, 1.479, -7.512], [-12.971, 4.586, -5.405], [-8.647, 4.586, -5.405], [-4.324, 4.586, -5.405], [0.0, 4.586, -5.405], [-10.809, 3.057, -5.405], [-6.486, 3.057, -5.405], [-2.162, 3.057, -5.405], [-15.133, 3.057, -5.405], [-10.809, 1.529, -3.243], [-6.486, 1.529, -3.243], [-2.162, 1.529, -3.243], [-15.133, 1.529, -3.243], [-8.647, 0.0, -3.243], [-4.324, 0.0, -3.243], [0.0, 0.0, -3.243], [-12.971, 0.0, -3.243], [-8.647, 4.586, -1.081], [-4.324, 4.586, -1.081], [0.0, 4.586, -1.081], [-12.971, 4.586, -1.081], [-6.486, 3.057, -1.081], [-2.162, 3.057, -1.081], [-15.133, 3.057, -1.081], [-10.809, 3.057, -1.081], [-6.486, 1.529, 1.081], [-2.162, 1.529, 1.081], [-15.133, 1.529, 1.081], [-10.809, 1.529, 1.081], [-4.324, 0.0, 1.081], [0.0, 0.0, 1.081], [-12.971, 0.0, 1.081], [-8.647, 0.0, 1.081], [-4.324, 4.586, 3.243], [0.0, 4.586, 3.243], [-12.971, 4.586, 3.243], [-8.647, 4.586, 3.243], [-2.162, 3.057, 3.243], [-15.133, 3.057, 3.243], [-10.809, 3.057, 3.243], [-6.486, 3.057, 3.243], [-2.162, 1.529, 5.405], [-15.133, 1.529, 5.405], [-10.809, 1.529, 5.405], [-6.486, 1.529, 5.405], [0.0, 0.0, 5.405], [-12.971, 0.0, 5.405], [-8.647, 0.0, 5.405], [-4.324, 0.0, 5.405], [-4.316, 4.528, 7.501], [-0.007, 4.531, 7.504], [-8.647, 4.573, 7.548], [-12.969, 4.575, 7.55], [-2.161, 3.01, 7.597], [-15.13, 3.036, 7.598], [-6.487, 3.033, 7.598], [-10.808, 3.037, 7.622], [-4.302, 0.062, 9.501], [-0.016, 0.068, 9.505], [-8.619, 0.112, 9.598], [-12.989, 0.11, 9.605], [-2.163, 1.526, 9.794], [-6.421, 1.554, 9.801], [-15.19, 1.556, 9.802], [-10.805, 1.595, 9.892], [-8.476, 4.568, 11.687], [-0.144, 4.578, 11.714], [-13.156, 4.562, 11.686], [-4.195, 4.578, 11.719], [-9.204, 2.124, 12.308], [-12.482, 2.105, 12.304], [-16.087, 2.299, 12.352], [-5.586, 2.311, 12.36], [-2.204, 2.442, 12.395], [-2.197, 5.865, 13.515], [-5.636, 5.889, 13.65], [-16.053, 5.893, 13.659], [-0.486, 1.378, 13.778], [-7.376, 1.376, 13.732], [-3.909, 1.374, 13.789], [-14.309, 1.373, 13.739], [-9.123, 5.912, 13.802], [-12.557, 5.909, 13.808], [-10.841, 1.379, 13.887], [-7.384, 3.772, 14.071], [-14.304, 3.773, 14.062], [-10.842, 3.773, 14.14], [-0.468, 3.783, 14.27], [-3.927, 3.782, 14.284], [-2.193, 1.996, 15.406], [-5.704, 2.028, 15.411], [-15.99, 2.031, 15.408], [-9.076, 2.058, 15.456], [-12.609, 2.057, 15.454], [-12.566, 4.393, 15.803], [-9.122, 4.394, 15.808], [-5.713, 4.392, 15.803], [-2.192, 4.395, 15.833], [-15.976, 4.392, 15.793], [-10.842, 0.02, 16.142], [-7.374, -0.024, 16.123], [-3.933, -0.006, 16.112], [-0.462, -0.009, 16.112], [-14.316, -0.021, 16.114], [-10.846, 3.044, 17.441], [-7.376, 3.061, 17.454], [-3.929, 3.051, 17.403], [-0.464, 3.045, 17.413], [-14.309, 3.055, 17.447], [-12.582, 1.308, 17.77], [-9.102, 1.309, 17.765], [-5.652, 1.307, 17.742], [-2.2, 1.304, 17.74], [-16.025, 1.305, 17.738], [-12.576, 5.118, 18.134], [-9.118, 5.124, 18.143], [-5.647, 5.129, 18.15], [-2.2, 5.125, 18.148], [-16.036, 5.123, 18.137], [-10.86, 0.606, 19.696], [-7.392, 0.611, 19.713], [-3.925, 0.604, 19.736], [-0.465, 0.607, 19.706], [-14.294, 0.605, 19.698], [-10.853, 4.342, 19.714], [-7.393, 4.339, 19.716], [-3.926, 4.339, 19.727], [-0.458, 4.336, 19.709], [-14.301, 4.339, 19.712], [-12.575, 2.723, 19.749], [-9.136, 2.718, 19.732], [-5.644, 2.72, 19.712], [-2.202, 2.72, 19.699], [-16.02, 2.713, 19.713], [-12.577, 5.129, 21.296], [-9.141, 5.134, 21.284], [-5.664, 5.129, 21.293], [-2.188, 5.126, 21.29], [-16.01, 5.13, 21.279], [-12.567, 1.306, 21.702], [-9.127, 1.31, 21.704], [-5.676, 1.313, 21.679], [-2.168, 1.311, 21.67], [-16.016, 1.307, 21.694], [-10.843, 3.057, 22.04], [-7.411, 3.065, 21.968], [-3.922, 3.032, 22.015], [-0.438, 3.06, 21.956], [-14.305, 3.05, 22.032], [-10.844, 0.009, 23.331], [-7.442, -0.033, 23.328], [-3.924, 0.045, 23.302], [-0.41, -0.035, 23.321], [-14.308, 0.01, 23.327], [-12.575, 4.412, 23.615], [-9.086, 4.392, 23.642], [-5.751, 4.402, 23.6], [-2.095, 4.4, 23.597], [-16.062, 4.389, 23.636]]}, "structure_relaxed_in_r2scan": {"lattice_angstrom": [[0.0, 6.115, 0.0], [-17.295, 0.0, 0.0], [4.718, -2.985, 39.478]], "species": ["Pd", "Pd", "Pd", "Pd", "Pd", "Pd", "Pd", "Pd", "Pd", "Pd", "Si", "Si", "Si", "Si", "Pd", "Pd", "Si", "Pd", "Pd", "Pd", "Pd", "Pd", "Pd", "Pd", "Pd", "Zn", "Te", "Te", "Te", "Te", "Te", "Te", "Te", "Te", "Zn", "Zn", "Zn", "Zn", "Zn", "Zn", "Zn", "Zn", "Te", "Te", "Te", "Te", "Te", "Te", "Te", "Te", "Zn", "Zn", "Zn", "Zn", "Te", "Te", "Te", "Te", "Zn", "Zn", "Zn", "Zn", "Te", "Te", "Te", "Te", "Zn", "Zn", "Zn", "Zn", "Te", "Te", "Te", "Te", "Zn", "Zn", "Zn", "Zn", "Te", "Te", "Te", "Te", "Zn", "Zn", "Zn", "Zn", "Te", "Te", "Te", "Te", "Zn", "Zn", "Zn", "Zn", "Te", "Te", "Te", "Te", "Zn", "Zn", "Zn", "Zn", "Zn", "Zn", "Zn", "Zn", "Te", "Te", "Te", "Te", "Te", "Te", "Te", "Te", "Pd", "Pd", "Pd", "Pd", "Pd", "Pd", "Pd", "Pd", "Si", "Si", "Si", "Si", "Pd", "Pd", "Si", "Pd", "Pd", "Pd", "Pd", "Pd", "Pd", "Pd", "Pd", "Pd", "Pd", "Si", "Si", "Si", "Si", "Si", "Pd", "Pd", "Pd", "Pd", "Pd", "Pd", "Pd", "Pd", "Pd", "Pd", "Si", "Si", "Si", "Si", "Si", "Pd", "Pd", "Pd", "Pd", "Pd", "Pd", "Pd", "Pd", "Pd", "Pd", "Si", "Si", "Si", "Si", "Si", "Pd", "Pd", "Pd", "Pd", "Pd", "Pd", "Pd", "Pd", "Pd", "Pd", "Si", "Si", "Si", "Si", "Si", "Pd", "Pd", "Pd", "Pd", "Pd", "Pd", "Pd", "Pd", "Pd", "Pd", "Si", "Si", "Si", "Si", "Si"], "cartesian_positions_angstrom": [[-10.446, 5.025, -15.536], [-6.829, 5.025, -15.537], [-13.794, 5.03, -15.463], [-3.499, 5.027, -15.472], [0.0, 5.02, -15.435], [-8.639, 0.68, -14.489], [-1.769, 0.676, -14.316], [-15.525, 0.677, -14.314], [-12.099, 0.686, -14.18], [-5.183, 0.683, -14.172], [-8.639, 4.395, -14.052], [-1.717, 4.382, -13.816], [-15.574, 4.381, -13.811], [-12.105, 4.42, -13.777], [-10.358, 2.802, -13.816], [-6.922, 2.802, -13.812], [-5.178, 4.421, -13.77], [-13.823, 2.799, -13.689], [-3.464, 2.8, -13.689], [0.002, 2.753, -13.605], [-10.19, 5.254, -12.438], [-7.095, 5.253, -12.434], [0.001, 5.425, -12.433], [-3.4, 5.342, -12.377], [-13.879, 5.344, -12.383], [-8.642, 1.606, -12.122], [-1.967, 1.502, -11.765], [-15.322, 1.499, -11.764], [-6.095, 1.504, -11.591], [-11.19, 1.505, -11.596], [-8.646, 4.648, -9.892], [-17.294, 4.574, -9.809], [-13.082, 4.629, -9.797], [-4.21, 4.63, -9.794], [-15.167, 3.092, -9.532], [-2.125, 3.091, -9.53], [-10.862, 3.233, -9.552], [-6.429, 3.234, -9.55], [-17.294, 6.048, -7.618], [-8.647, 6.109, -7.625], [-12.988, 6.097, -7.6], [-4.306, 6.097, -7.599], [-10.817, 1.525, -7.547], [-6.477, 1.525, -7.546], [-15.154, 1.475, -7.504], [-2.14, 1.474, -7.504], [-12.971, 4.586, -5.405], [-8.647, 4.586, -5.405], [-4.324, 4.586, -5.405], [0.0, 4.586, -5.405], [-10.809, 3.057, -5.405], [-6.486, 3.057, -5.405], [-2.162, 3.057, -5.405], [-15.133, 3.057, -5.405], [-10.809, 1.529, -3.243], [-6.486, 1.529, -3.243], [-2.162, 1.529, -3.243], [-15.133, 1.529, -3.243], [-8.647, 0.0, -3.243], [-4.324, 0.0, -3.243], [0.0, 0.0, -3.243], [-12.971, 0.0, -3.243], [-8.647, 4.586, -1.081], [-4.324, 4.586, -1.081], [0.0, 4.586, -1.081], [-12.971, 4.586, -1.081], [-6.486, 3.057, -1.081], [-2.162, 3.057, -1.081], [-15.133, 3.057, -1.081], [-10.809, 3.057, -1.081], [-6.486, 1.529, 1.081], [-2.162, 1.529, 1.081], [-15.133, 1.529, 1.081], [-10.809, 1.529, 1.081], [-4.324, 0.0, 1.081], [0.0, 0.0, 1.081], [-12.971, 0.0, 1.081], [-8.647, 0.0, 1.081], [-4.324, 4.586, 3.243], [0.0, 4.586, 3.243], [-12.971, 4.586, 3.243], [-8.647, 4.586, 3.243], [-2.162, 3.057, 3.243], [-15.133, 3.057, 3.243], [-10.809, 3.057, 3.243], [-6.486, 3.057, 3.243], [-2.162, 1.529, 5.405], [-15.133, 1.529, 5.405], [-10.809, 1.529, 5.405], [-6.486, 1.529, 5.405], [0.0, 0.0, 5.405], [-12.971, 0.0, 5.405], [-8.647, 0.0, 5.405], [-4.324, 0.0, 5.405], [-4.316, 4.529, 7.496], [-0.011, 4.532, 7.5], [-8.647, 4.598, 7.566], [-12.974, 4.601, 7.567], [-2.163, 3.01, 7.602], [-15.131, 3.041, 7.606], [-6.49, 3.038, 7.606], [-10.811, 3.059, 7.636], [-4.293, 0.05, 9.505], [-0.037, 0.056, 9.508], [-8.613, 0.142, 9.628], [-13.01, 0.144, 9.633], [-2.168, 1.531, 9.78], [-6.392, 1.561, 9.799], [-15.232, 1.566, 9.801], [-10.809, 1.634, 9.93], [-8.342, 4.582, 11.673], [-0.23, 4.582, 11.73], [-13.281, 4.584, 11.67], [-4.135, 4.582, 11.73], [-9.242, 2.206, 12.332], [-12.438, 2.193, 12.331], [-16.071, 2.322, 12.345], [-5.616, 2.332, 12.353], [-2.195, 2.378, 12.399], [-2.19, 5.835, 13.558], [-5.695, 5.873, 13.622], [-15.994, 5.874, 13.629], [-0.461, 1.344, 13.765], [-7.391, 1.398, 13.723], [-3.927, 1.34, 13.763], [-14.296, 1.396, 13.722], [-9.119, 5.928, 13.773], [-12.566, 5.93, 13.78], [-10.842, 1.392, 13.908], [-7.431, 3.772, 14.134], [-14.257, 3.771, 14.116], [-10.844, 3.81, 14.223], [-0.421, 3.765, 14.274], [-3.963, 3.767, 14.273], [-2.192, 1.993, 15.38], [-5.714, 2.013, 15.4], [-15.968, 2.011, 15.407], [-9.095, 2.045, 15.477], [-12.596, 2.046, 15.475], [-12.556, 4.387, 15.838], [-9.136, 4.389, 15.841], [-5.725, 4.374, 15.816], [-2.194, 4.396, 15.799], [-15.952, 4.368, 15.813], [-10.845, -0.014, 16.125], [-7.377, -0.033, 16.126], [-3.941, -0.01, 16.071], [-0.447, -0.016, 16.079], [-14.307, -0.038, 16.117], [-10.855, 3.009, 17.491], [-7.377, 3.042, 17.466], [-3.931, 3.036, 17.384], [-0.455, 3.032, 17.395], [-14.302, 3.034, 17.473], [-12.588, 1.288, 17.776], [-9.108, 1.288, 17.763], [-5.642, 1.289, 17.714], [-2.202, 1.287, 17.696], [-16.027, 1.288, 17.722], [-12.573, 5.114, 18.16], [-9.128, 5.116, 18.161], [-5.636, 5.125, 18.154], [-2.204, 5.121, 18.123], [-16.026, 5.119, 18.146], [-10.859, 0.598, 19.7], [-7.385, 0.603, 19.686], [-3.915, 0.594, 19.718], [-0.468, 0.6, 19.657], [-14.294, 0.596, 19.704], [-10.855, 4.325, 19.728], [-7.387, 4.322, 19.699], [-3.917, 4.326, 19.707], [-0.459, 4.322, 19.673], [-14.302, 4.327, 19.723], [-12.579, 2.702, 19.767], [-9.132, 2.699, 19.731], [-5.634, 2.702, 19.689], [-2.197, 2.705, 19.663], [-16.024, 2.697, 19.704], [-12.576, 5.137, 21.29], [-9.124, 5.137, 21.256], [-5.666, 5.125, 21.25], [-2.17, 5.126, 21.244], [-16.029, 5.134, 21.25], [-12.574, 1.3, 21.731], [-9.137, 1.301, 21.704], [-5.663, 1.297, 21.652], [-2.174, 1.298, 21.641], [-16.021, 1.3, 21.687], [-10.846, 3.059, 22.031], [-7.4, 3.036, 21.936], [-3.914, 3.03, 21.965], [-0.448, 3.037, 21.926], [-14.311, 3.052, 22.02], [-10.839, 0.021, 23.335], [-7.427, -0.003, 23.298], [-3.918, 0.008, 23.27], [-0.424, -0.01, 23.297], [-14.314, 0.018, 23.33], [-12.576, 4.43, 23.626], [-9.065, 4.394, 23.596], [-5.729, 4.411, 23.552], [-2.114, 4.406, 23.55], [-16.085, 4.389, 23.592]]}}, {"contact_face": "(10-10)", "contact_strains_percent": [-1.2, -5.5], "area_angstrom2": 105.8, "formula": "Pd80Si35Te52Zn49", "electron_barrier_eV": 1.13, "hole_barrier_eV": 0.83, "interface_energy_J_per_m2": 0.85, "k_mesh": [4, 2, 1], "largest_force_eV_per_angstrom": 0.061, "relaxation_settled": true, "thickest_mixed_layer_angstrom": 0.0, "contact_atoms": 115, "contact_atoms_over_3.6_angstrom_from_the_semiconductors": 81, "structure_from_the_learned_potential": {"lattice_angstrom": [[0.0, 6.115, 0.0], [-17.295, 0.0, 0.0], [5.511, -0.034, 42.383]], "species": ["Pd", "Pd", "Pd", "Pd", "Pd", "Pd", "Pd", "Pd", "Pd", "Pd", "Si", "Si", "Si", "Si", "Pd", "Si", "Pd", "Pd", "Pd", "Pd", "Pd", "Pd", "Pd", "Pd", "Pd", "Zn", "Te", "Te", "Zn", "Zn", "Te", "Te", "Te", "Te", "Zn", "Te", "Te", "Zn", "Zn", "Zn", "Zn", "Te", "Te", "Zn", "Zn", "Te", "Zn", "Te", "Te", "Te", "Te", "Te", "Zn", "Zn", "Zn", "Zn", "Te", "Te", "Te", "Te", "Zn", "Zn", "Zn", "Zn", "Te", "Te", "Te", "Te", "Zn", "Zn", "Zn", "Zn", "Te", "Te", "Te", "Te", "Zn", "Zn", "Zn", "Zn", "Te", "Te", "Te", "Te", "Zn", "Zn", "Zn", "Zn", "Te", "Te", "Te", "Te", "Zn", "Zn", "Zn", "Zn", "Zn", "Te", "Te", "Zn", "Zn", "Zn", "Te", "Te", "Te", "Zn", "Zn", "Te", "Te", "Te", "Zn", "Zn", "Zn", "Te", "Te", "Zn", "Zn", "Zn", "Te", "Te", "Te", "Zn", "Te", "Te", "Zn", "Te", "Pd", "Pd", "Pd", "Pd", "Pd", "Pd", "Pd", "Si", "Pd", "Si", "Pd", "Pd", "Si", "Si", "Si", "Pd", "Pd", "Pd", "Pd", "Pd", "Pd", "Pd", "Pd", "Pd", "Pd", "Si", "Si", "Si", "Si", "Si", "Pd", "Pd", "Pd", "Pd", "Pd", "Pd", "Pd", "Pd", "Pd", "Pd", "Si", "Si", "Si", "Si", "Si", "Pd", "Pd", "Pd", "Pd", "Pd", "Pd", "Pd", "Pd", "Pd", "Pd", "Si", "Si", "Si", "Si", "Si", "Pd", "Pd", "Pd", "Pd", "Pd", "Pd", "Pd", "Pd", "Pd", "Pd", "Si", "Si", "Si", "Si", "Si", "Pd", "Pd", "Pd", "Pd", "Pd", "Pd", "Pd", "Pd", "Pd", "Pd", "Si", "Si", "Si", "Si", "Si"], "cartesian_positions_angstrom": [[-2.446, 4.08, -15.945], [-6.075, 4.08, -15.94], [-9.423, 4.079, -15.917], [-16.343, 4.082, -15.911], [-12.917, 4.081, -15.91], [-4.258, 2.311, -14.805], [-11.183, 2.344, -14.654], [-0.757, 2.315, -14.626], [-14.613, 2.343, -14.609], [-7.746, 2.317, -14.589], [-4.256, 4.71, -14.449], [-11.207, 4.726, -14.279], [-0.764, 4.724, -14.234], [-14.587, 4.719, -14.223], [-9.491, 0.214, -14.184], [-7.749, 4.719, -14.197], [-16.312, 0.211, -14.174], [-5.978, 0.221, -14.182], [-2.537, 0.227, -14.18], [-12.896, 0.239, -14.096], [-2.604, 3.832, -12.952], [-5.893, 3.835, -12.932], [-9.531, 3.858, -12.804], [-12.866, 3.831, -12.807], [-16.323, 3.859, -12.801], [-4.299, 5.893, -12.034], [-10.9, 1.601, -11.967], [-15.048, 1.581, -11.954], [-17.301, 0.049, -11.808], [-8.655, 0.062, -11.774], [-6.424, 1.497, -11.75], [-2.218, 1.499, -11.724], [-12.971, 4.72, -10.006], [-17.27, 4.577, -9.697], [-15.021, 3.148, -9.697], [-8.67, 4.567, -9.694], [-4.32, 4.617, -9.678], [-10.926, 3.144, -9.688], [-6.465, 3.132, -9.591], [-2.168, 3.138, -9.571], [-12.972, 6.064, -7.634], [-15.108, 1.534, -7.599], [-10.834, 1.53, -7.595], [-8.682, 0.018, -7.534], [-17.256, 0.02, -7.534], [-6.502, 1.512, -7.537], [-4.325, 0.03, -7.515], [-2.147, 1.508, -7.528], [-12.971, 4.586, -5.405], [-8.647, 4.586, -5.405], [-4.324, 4.586, -5.405], [0.0, 4.586, -5.405], [-10.809, 3.057, -5.405], [-6.486, 3.057, -5.405], [-2.162, 3.057, -5.405], [-15.133, 3.057, -5.405], [-10.809, 1.529, -3.243], [-6.486, 1.529, -3.243], [-2.162, 1.529, -3.243], [-15.133, 1.529, -3.243], [-8.647, 0.0, -3.243], [-4.324, 0.0, -3.243], [0.0, 0.0, -3.243], [-12.971, 0.0, -3.243], [-8.647, 4.586, -1.081], [-4.324, 4.586, -1.081], [0.0, 4.586, -1.081], [-12.971, 4.586, -1.081], [-6.486, 3.057, -1.081], [-2.162, 3.057, -1.081], [-15.133, 3.057, -1.081], [-10.809, 3.057, -1.081], [-6.486, 1.529, 1.081], [-2.162, 1.529, 1.081], [-15.133, 1.529, 1.081], [-10.809, 1.529, 1.081], [-4.324, 0.0, 1.081], [0.0, 0.0, 1.081], [-12.971, 0.0, 1.081], [-8.647, 0.0, 1.081], [-4.324, 4.586, 3.243], [0.0, 4.586, 3.243], [-12.971, 4.586, 3.243], [-8.647, 4.586, 3.243], [-2.162, 3.057, 3.243], [-15.133, 3.057, 3.243], [-10.809, 3.057, 3.243], [-6.486, 3.057, 3.243], [-2.162, 1.529, 5.405], [-15.133, 1.529, 5.405], [-10.809, 1.529, 5.405], [-6.486, 1.529, 5.405], [0.0, 0.0, 5.405], [-12.971, 0.0, 5.405], [-8.647, 0.0, 5.405], [-4.324, 0.0, 5.405], [-10.812, 3.103, 7.501], [-8.626, 4.576, 7.547], [-12.999, 4.577, 7.549], [-15.177, 3.057, 7.555], [-6.446, 3.055, 7.556], [-2.165, 3.032, 7.588], [-0.024, 4.597, 7.605], [-4.308, 4.597, 7.605], [-10.815, 1.521, 9.608], [-8.621, 0.051, 9.644], [-13.007, 0.052, 9.648], [-15.177, 1.528, 9.722], [-6.454, 1.527, 9.722], [-2.166, 1.52, 9.777], [-4.297, 6.086, 9.817], [-0.037, 6.083, 9.819], [-10.817, 3.179, 11.615], [-8.63, 4.593, 11.79], [-13.002, 4.595, 11.793], [-15.231, 3.163, 11.786], [-6.396, 3.166, 11.785], [-2.166, 3.185, 11.835], [-4.311, 4.673, 12.115], [-0.024, 4.67, 12.116], [-10.826, 1.496, 13.724], [-8.675, 6.111, 13.965], [-15.237, 1.498, 13.951], [-6.396, 1.504, 13.953], [-12.96, 6.086, 13.994], [-2.182, 1.506, 14.125], [-0.648, 3.805, 14.802], [-7.457, 3.842, 14.807], [-3.747, 3.797, 14.805], [-14.21, 3.84, 14.82], [-10.86, 3.835, 14.947], [-3.9, 0.226, 16.06], [-0.495, 0.224, 16.068], [-16.085, 4.691, 16.102], [-10.853, 0.216, 16.165], [-5.604, 4.691, 16.114], [-7.348, 0.184, 16.182], [-14.342, 0.183, 16.194], [-9.099, 4.705, 16.333], [-2.197, 4.744, 16.341], [-12.596, 4.701, 16.367], [-16.059, 2.326, 16.489], [-5.634, 2.327, 16.507], [-9.085, 2.297, 16.68], [-12.61, 2.296, 16.712], [-2.195, 2.334, 16.735], [-0.389, 4.079, 17.876], [-3.998, 4.079, 17.876], [-7.308, 4.063, 17.898], [-14.404, 4.06, 17.906], [-10.836, 4.052, 17.93], [-10.842, 1.687, 18.264], [-14.348, 1.72, 18.273], [-0.429, 1.717, 18.248], [-3.963, 1.713, 18.242], [-7.353, 1.724, 18.26], [-12.607, 6.087, 18.586], [-16.055, 6.162, 18.56], [-2.196, 6.087, 18.573], [-5.642, 6.157, 18.55], [-9.088, 6.098, 18.573], [-12.599, 3.072, 19.9], [-16.051, 3.038, 19.923], [-2.199, 3.062, 19.847], [-5.649, 3.045, 19.914], [-9.09, 3.07, 19.903], [-10.84, 4.802, 20.228], [-14.338, 4.799, 20.221], [-0.464, 4.799, 20.207], [-3.931, 4.799, 20.204], [-7.357, 4.799, 20.217], [-10.846, 0.988, 20.585], [-14.316, 0.975, 20.615], [-0.486, 0.974, 20.602], [-3.92, 0.977, 20.59], [-7.38, 0.978, 20.601], [-12.572, 5.497, 22.168], [-16.046, 5.497, 22.198], [-2.209, 5.499, 22.177], [-5.658, 5.497, 22.172], [-9.113, 5.498, 22.159], [-12.571, 1.762, 22.176], [-16.045, 1.764, 22.193], [-2.209, 1.759, 22.173], [-5.657, 1.76, 22.181], [-9.108, 1.76, 22.176], [-10.838, 3.38, 22.177], [-14.308, 3.382, 22.184], [-0.488, 3.382, 22.166], [-3.929, 3.382, 22.166], [-7.384, 3.382, 22.192], [-10.832, 0.971, 23.75], [-14.301, 0.983, 23.765], [-0.478, 0.984, 23.764], [-3.946, 0.975, 23.758], [-7.386, 0.972, 23.769], [-10.822, 4.794, 24.149], [-14.273, 4.799, 24.136], [-0.501, 4.798, 24.132], [-3.938, 4.795, 24.144], [-7.389, 4.794, 24.154], [-12.546, 3.052, 24.442], [-16.041, 3.086, 24.461], [-2.223, 3.051, 24.431], [-5.659, 3.059, 24.47], [-9.113, 3.048, 24.465], [-12.539, 6.111, 25.789], [-16.043, 6.059, 25.758], [-2.232, 6.121, 25.787], [-5.667, 6.092, 25.793], [-9.113, 6.108, 25.797], [-10.833, 1.709, 26.106], [-14.261, 1.683, 26.093], [-0.524, 1.69, 26.095], [-3.93, 1.706, 26.107], [-7.396, 1.683, 26.128]]}, "structure_relaxed_in_r2scan": {"lattice_angstrom": [[0.0, 6.115, 0.0], [-17.295, 0.0, 0.0], [5.514, -0.086, 42.393]], "species": ["Pd", "Pd", "Pd", "Pd", "Pd", "Pd", "Pd", "Pd", "Pd", "Pd", "Si", "Si", "Si", "Si", "Pd", "Si", "Pd", "Pd", "Pd", "Pd", "Pd", "Pd", "Pd", "Pd", "Pd", "Zn", "Te", "Te", "Zn", "Zn", "Te", "Te", "Te", "Te", "Zn", "Te", "Te", "Zn", "Zn", "Zn", "Zn", "Te", "Te", "Zn", "Zn", "Te", "Zn", "Te", "Te", "Te", "Te", "Te", "Zn", "Zn", "Zn", "Zn", "Te", "Te", "Te", "Te", "Zn", "Zn", "Zn", "Zn", "Te", "Te", "Te", "Te", "Zn", "Zn", "Zn", "Zn", "Te", "Te", "Te", "Te", "Zn", "Zn", "Zn", "Zn", "Te", "Te", "Te", "Te", "Zn", "Zn", "Zn", "Zn", "Te", "Te", "Te", "Te", "Zn", "Zn", "Zn", "Zn", "Zn", "Te", "Te", "Zn", "Zn", "Zn", "Te", "Te", "Te", "Zn", "Zn", "Te", "Te", "Te", "Zn", "Zn", "Zn", "Te", "Te", "Zn", "Zn", "Zn", "Te", "Te", "Te", "Zn", "Te", "Te", "Zn", "Te", "Pd", "Pd", "Pd", "Pd", "Pd", "Pd", "Pd", "Si", "Pd", "Si", "Pd", "Pd", "Si", "Si", "Si", "Pd", "Pd", "Pd", "Pd", "Pd", "Pd", "Pd", "Pd", "Pd", "Pd", "Si", "Si", "Si", "Si", "Si", "Pd", "Pd", "Pd", "Pd", "Pd", "Pd", "Pd", "Pd", "Pd", "Pd", "Si", "Si", "Si", "Si", "Si", "Pd", "Pd", "Pd", "Pd", "Pd", "Pd", "Pd", "Pd", "Pd", "Pd", "Si", "Si", "Si", "Si", "Si", "Pd", "Pd", "Pd", "Pd", "Pd", "Pd", "Pd", "Pd", "Pd", "Pd", "Si", "Si", "Si", "Si", "Si", "Pd", "Pd", "Pd", "Pd", "Pd", "Pd", "Pd", "Pd", "Pd", "Pd", "Si", "Si", "Si", "Si", "Si"], "cartesian_positions_angstrom": [[-2.473, 4.097, -15.967], [-6.046, 4.095, -15.962], [-9.433, 4.08, -15.931], [-16.352, 4.084, -15.921], [-12.91, 4.089, -15.92], [-4.257, 2.302, -14.806], [-11.19, 2.332, -14.661], [-0.777, 2.306, -14.654], [-14.608, 2.335, -14.635], [-7.734, 2.309, -14.617], [-4.257, 4.698, -14.465], [-11.203, 4.721, -14.294], [-0.774, 4.726, -14.29], [-14.594, 4.715, -14.254], [-9.469, 0.22, -14.209], [-7.743, 4.72, -14.265], [-16.33, 0.223, -14.202], [-5.962, 0.224, -14.175], [-2.552, 0.227, -14.176], [-12.9, 0.227, -14.144], [-2.577, 3.822, -12.951], [-5.929, 3.825, -12.934], [-9.51, 3.848, -12.824], [-12.876, 3.816, -12.813], [-16.335, 3.849, -12.829], [-4.291, 5.894, -12.083], [-10.914, 1.61, -11.96], [-15.02, 1.594, -11.949], [-17.249, 0.006, -11.811], [-8.702, 0.018, -11.773], [-6.474, 1.486, -11.752], [-2.166, 1.49, -11.721], [-12.969, 4.677, -9.956], [-17.268, 4.582, -9.659], [-15.042, 3.128, -9.689], [-8.673, 4.563, -9.655], [-4.319, 4.646, -9.701], [-10.91, 3.116, -9.679], [-6.461, 3.144, -9.626], [-2.172, 3.152, -9.604], [-12.973, 6.039, -7.651], [-15.1, 1.525, -7.576], [-10.84, 1.517, -7.57], [-8.676, 0.035, -7.531], [-17.261, 0.038, -7.53], [-6.494, 1.532, -7.544], [-4.325, 0.038, -7.528], [-2.153, 1.53, -7.535], [-12.971, 4.586, -5.405], [-8.647, 4.586, -5.405], [-4.324, 4.586, -5.405], [0.0, 4.586, -5.405], [-10.809, 3.057, -5.405], [-6.486, 3.057, -5.405], [-2.162, 3.057, -5.405], [-15.133, 3.057, -5.405], [-10.809, 1.529, -3.243], [-6.486, 1.529, -3.243], [-2.162, 1.529, -3.243], [-15.133, 1.529, -3.243], [-8.647, 0.0, -3.243], [-4.324, 0.0, -3.243], [0.0, 0.0, -3.243], [-12.971, 0.0, -3.243], [-8.647, 4.586, -1.081], [-4.324, 4.586, -1.081], [0.0, 4.586, -1.081], [-12.971, 4.586, -1.081], [-6.486, 3.057, -1.081], [-2.162, 3.057, -1.081], [-15.133, 3.057, -1.081], [-10.809, 3.057, -1.081], [-6.486, 1.529, 1.081], [-2.162, 1.529, 1.081], [-15.133, 1.529, 1.081], [-10.809, 1.529, 1.081], [-4.324, 0.0, 1.081], [0.0, 0.0, 1.081], [-12.971, 0.0, 1.081], [-8.647, 0.0, 1.081], [-4.324, 4.586, 3.243], [0.0, 4.586, 3.243], [-12.971, 4.586, 3.243], [-8.647, 4.586, 3.243], [-2.162, 3.057, 3.243], [-15.133, 3.057, 3.243], [-10.809, 3.057, 3.243], [-6.486, 3.057, 3.243], [-2.162, 1.529, 5.405], [-15.133, 1.529, 5.405], [-10.809, 1.529, 5.405], [-6.486, 1.529, 5.405], [0.0, 0.0, 5.405], [-12.971, 0.0, 5.405], [-8.647, 0.0, 5.405], [-4.324, 0.0, 5.405], [-10.812, 3.108, 7.508], [-8.623, 4.579, 7.541], [-13.0, 4.58, 7.542], [-15.18, 3.056, 7.564], [-6.443, 3.056, 7.564], [-2.164, 3.036, 7.589], [-0.02, 4.596, 7.595], [-4.307, 4.595, 7.595], [-10.813, 1.536, 9.616], [-8.619, 0.068, 9.637], [-13.008, 0.069, 9.64], [-15.179, 1.53, 9.724], [-6.447, 1.526, 9.723], [-2.165, 1.495, 9.747], [-4.301, 6.067, 9.826], [-0.03, 6.066, 9.828], [-10.819, 3.198, 11.636], [-8.627, 4.608, 11.76], [-13.001, 4.618, 11.767], [-15.214, 3.164, 11.807], [-6.409, 3.163, 11.801], [-2.164, 3.152, 11.793], [-4.296, 4.635, 12.076], [-0.034, 4.636, 12.078], [-10.816, 1.482, 13.712], [-8.677, 6.056, 13.98], [-15.268, 1.473, 13.957], [-6.361, 1.483, 13.968], [-12.948, 6.038, 14.013], [-2.183, 1.515, 14.119], [-0.589, 3.778, 14.811], [-7.427, 3.819, 14.827], [-3.816, 3.774, 14.82], [-14.249, 3.816, 14.832], [-10.858, 3.822, 14.927], [-3.924, 0.222, 16.101], [-0.474, 0.218, 16.102], [-16.086, 4.682, 16.157], [-10.854, 0.195, 16.16], [-5.606, 4.687, 16.174], [-7.368, 0.187, 16.193], [-14.324, 0.182, 16.197], [-9.106, 4.684, 16.356], [-2.2, 4.738, 16.292], [-12.59, 4.678, 16.38], [-16.05, 2.304, 16.564], [-5.644, 2.309, 16.582], [-9.115, 2.275, 16.698], [-12.583, 2.272, 16.722], [-2.196, 2.317, 16.726], [-0.428, 4.072, 17.874], [-3.963, 4.075, 17.88], [-7.346, 4.053, 17.904], [-14.361, 4.05, 17.907], [-10.842, 4.058, 17.948], [-10.842, 1.693, 18.296], [-14.338, 1.71, 18.296], [-0.431, 1.707, 18.272], [-3.957, 1.705, 18.269], [-7.369, 1.715, 18.288], [-12.603, 6.098, 18.586], [-16.046, 6.118, 18.566], [-2.194, 6.075, 18.613], [-5.653, 6.119, 18.563], [-9.091, 6.104, 18.572], [-12.597, 3.113, 19.932], [-16.046, 3.086, 19.923], [-2.197, 3.063, 19.871], [-5.654, 3.093, 19.922], [-9.092, 3.124, 19.94], [-10.847, 4.838, 20.231], [-14.342, 4.829, 20.214], [-0.462, 4.821, 20.189], [-3.929, 4.821, 20.193], [-7.359, 4.831, 20.219], [-10.837, 1.014, 20.61], [-14.334, 0.995, 20.634], [-0.442, 0.988, 20.624], [-3.952, 0.992, 20.611], [-7.373, 1.001, 20.624], [-12.576, 5.524, 22.142], [-16.041, 5.526, 22.257], [-2.203, 5.522, 22.127], [-5.656, 5.521, 22.198], [-9.112, 5.523, 22.146], [-12.575, 1.799, 22.165], [-16.044, 1.796, 22.222], [-2.205, 1.791, 22.141], [-5.654, 1.788, 22.204], [-9.109, 1.793, 22.185], [-10.836, 3.415, 22.182], [-14.315, 3.416, 22.174], [-0.479, 3.416, 22.15], [-3.93, 3.413, 22.154], [-7.379, 3.412, 22.192], [-10.849, 0.976, 23.732], [-14.28, 1.004, 23.752], [-0.512, 1.006, 23.75], [-3.905, 0.985, 23.742], [-7.392, 0.974, 23.753], [-10.819, 4.811, 24.16], [-14.278, 4.826, 24.141], [-0.504, 4.829, 24.13], [-3.946, 4.814, 24.144], [-7.392, 4.802, 24.169], [-12.548, 3.105, 24.41], [-16.047, 3.124, 24.427], [-2.222, 3.119, 24.392], [-5.655, 3.072, 24.44], [-9.116, 3.065, 24.444], [-12.55, 6.072, 25.803], [-16.044, 6.054, 25.766], [-2.22, 6.076, 25.812], [-5.655, 6.044, 25.77], [-9.118, 6.052, 25.781], [-10.835, 1.662, 26.089], [-14.262, 1.655, 26.075], [-0.525, 1.66, 26.079], [-3.929, 1.66, 26.093], [-7.393, 1.641, 26.103]]}}, {"contact_face": "(10-11)", "contact_strains_percent": [-1.8, -5.5], "area_angstrom2": 79.3, "formula": "Pd47Si18Te36Zn36", "electron_barrier_eV": 1.14, "hole_barrier_eV": 0.82, "interface_energy_J_per_m2": 0.92, "rough_electron_barriers_at_the_semiconductors_upper_and_lower_faces_from_the_field_in_its_middle_eV": [1.23, 1.05], "k_mesh": [4, 2, 1], "largest_force_eV_per_angstrom": 0.061, "relaxation_settled": true, "thickest_mixed_layer_angstrom": 0.7, "contact_atoms": 65, "contact_atoms_over_3.6_angstrom_from_the_semiconductors": 37, "structure_from_the_learned_potential": {"lattice_angstrom": [[0.0, 6.115, 0.0], [-12.971, 0.0, 0.0], [1.187, -0.32, 37.29]], "species": ["Si", "Si", "Pd", "Pd", "Si", "Si", "Si", "Si", "Pd", "Pd", "Pd", "Pd", "Pd", "Pd", "Pd", "Pd", "Pd", "Pd", "Pd", "Zn", "Zn", "Te", "Zn", "Te", "Te", "Te", "Te", "Zn", "Zn", "Te", "Zn", "Te", "Zn", "Te", "Zn", "Zn", "Te", "Te", "Te", "Te", "Zn", "Zn", "Zn", "Te", "Te", "Te", "Zn", "Zn", "Zn", "Te", "Te", "Te", "Zn", "Zn", "Zn", "Te", "Te", "Te", "Zn", "Zn", "Zn", "Te", "Te", "Te", "Zn", "Zn", "Zn", "Te", "Te", "Te", "Zn", "Zn", "Zn", "Te", "Zn", "Te", "Zn", "Te", "Zn", "Zn", "Zn", "Zn", "Te", "Te", "Te", "Te", "Te", "Te", "Zn", "Pd", "Zn", "Pd", "Zn", "Pd", "Pd", "Pd", "Pd", "Pd", "Pd", "Pd", "Pd", "Si", "Si", "Pd", "Si", "Pd", "Si", "Si", "Si", "Pd", "Pd", "Pd", "Pd", "Pd", "Pd", "Pd", "Pd", "Pd", "Pd", "Si", "Si", "Pd", "Pd", "Si", "Si", "Si", "Si", "Pd", "Pd", "Pd", "Pd", "Pd", "Pd", "Pd", "Pd", "Pd", "Pd"], "cartesian_positions_angstrom": [[-8.596, 1.966, -16.044], [-2.198, 4.927, -16.037], [-11.259, 1.297, -15.856], [-4.711, 4.314, -15.768], [-11.078, 4.967, -15.636], [-4.609, 1.835, -15.561], [-0.612, 1.936, -15.082], [-7.113, 4.987, -15.077], [-0.276, 5.708, -14.967], [-6.728, 2.701, -14.791], [-2.777, 0.6, -14.428], [-9.228, 3.785, -14.373], [-11.97, 3.392, -14.096], [-5.49, 0.131, -13.958], [-8.292, 0.657, -13.858], [-1.901, 3.734, -13.838], [-10.907, 5.886, -13.376], [-4.398, 2.842, -13.304], [-0.223, 1.34, -12.743], [-3.673, 5.184, -12.475], [-0.176, 4.949, -12.398], [-10.58, 2.104, -12.25], [-8.876, 5.036, -12.157], [-6.552, 1.778, -12.101], [-2.568, 1.744, -11.755], [-4.348, 4.697, -9.804], [-0.026, 4.568, -9.751], [-10.833, 3.067, -9.686], [-6.425, 3.095, -9.698], [-8.627, 4.555, -9.637], [-2.237, 3.168, -9.498], [-10.819, 1.51, -7.583], [0.002, 6.103, -7.572], [-6.468, 1.54, -7.581], [-4.333, 6.108, -7.562], [-8.632, 0.054, -7.513], [-2.167, 1.493, -7.516], [0.0, 4.586, -5.405], [-8.647, 4.586, -5.405], [-4.324, 4.586, -5.405], [-10.809, 3.057, -5.405], [-6.486, 3.057, -5.405], [-2.162, 3.057, -5.405], [-10.809, 1.529, -3.243], [-6.486, 1.529, -3.243], [-2.162, 1.529, -3.243], [-8.647, 0.0, -3.243], [-4.324, 0.0, -3.243], [0.0, 0.0, -3.243], [-8.647, 4.586, -1.081], [-4.324, 4.586, -1.081], [0.0, 4.586, -1.081], [-6.486, 3.057, -1.081], [-2.162, 3.057, -1.081], [-10.809, 3.057, -1.081], [-6.486, 1.529, 1.081], [-2.162, 1.529, 1.081], [-10.809, 1.529, 1.081], [-4.324, 0.0, 1.081], [0.0, 0.0, 1.081], [-8.647, 0.0, 1.081], [-4.324, 4.586, 3.243], [0.0, 4.586, 3.243], [-8.647, 4.586, 3.243], [-2.162, 3.057, 3.243], [-10.809, 3.057, 3.243], [-6.486, 3.057, 3.243], [-2.162, 1.529, 5.405], [-10.809, 1.529, 5.405], [-6.486, 1.529, 5.405], [0.0, 0.0, 5.405], [-8.647, 0.0, 5.405], [-4.324, 0.0, 5.405], [-8.658, 4.529, 7.484], [-6.466, 3.083, 7.547], [-4.302, 4.586, 7.568], [-10.833, 3.047, 7.578], [-0.014, 4.575, 7.578], [-2.17, 3.015, 7.608], [-8.593, 6.141, 9.499], [-4.248, 0.167, 9.567], [-0.06, 0.032, 9.677], [-10.783, 1.504, 9.744], [-6.478, 1.565, 9.726], [-2.12, 1.646, 9.898], [-8.582, 4.686, 11.73], [-4.074, 4.515, 11.836], [-0.179, 4.838, 12.058], [-9.968, 2.226, 12.2], [-3.634, 1.059, 12.298], [-6.828, 1.771, 12.414], [-6.292, 5.465, 12.989], [-12.668, 2.454, 13.042], [-2.165, 3.397, 13.518], [-11.547, 0.089, 13.669], [-8.756, 0.455, 13.646], [-5.099, 2.989, 13.777], [-1.308, 0.455, 14.065], [-7.887, 3.331, 14.216], [-3.882, 5.444, 14.52], [-10.447, 2.424, 14.661], [-3.465, 1.617, 14.699], [-10.072, 4.736, 14.851], [-12.499, 4.036, 15.411], [-6.042, 4.635, 15.306], [-5.959, 0.969, 15.456], [-12.511, 1.508, 15.406], [-8.513, 1.6, 15.857], [-2.026, 4.66, 15.727], [-8.189, 5.411, 16.182], [-1.699, 2.367, 16.11], [-10.741, 0.294, 16.6], [-4.226, 3.411, 16.582], [-0.559, 6.045, 16.933], [-6.985, 3.034, 16.959], [-9.76, 3.319, 17.29], [-3.306, 0.303, 17.195], [-12.31, 2.332, 17.763], [-5.812, 5.41, 17.774], [-11.98, 4.621, 18.0], [-5.455, 1.587, 17.971], [-1.501, 3.97, 18.502], [-7.957, 0.96, 18.519], [-1.5, 1.524, 18.49], [-7.939, 4.61, 18.536], [-10.452, 1.584, 19.015], [-3.965, 4.621, 18.987], [-10.114, 5.386, 19.206], [-3.64, 2.314, 19.242], [-12.666, 0.252, 19.716], [-6.139, 3.386, 19.815], [-2.451, 6.052, 20.071], [-8.902, 3.04, 20.102], [-11.701, 3.355, 20.386], [-5.208, 0.312, 20.454], [-1.274, 2.323, 20.862], [-7.769, 5.481, 20.891]]}, "structure_relaxed_in_r2scan": {"lattice_angstrom": [[0.0, 6.115, 0.0], [-12.971, 0.0, 0.0], [1.185, -0.314, 37.258]], "species": ["Si", "Si", "Pd", "Pd", "Si", "Si", "Si", "Si", "Pd", "Pd", "Pd", "Pd", "Pd", "Pd", "Pd", "Pd", "Pd", "Pd", "Pd", "Zn", "Zn", "Te", "Zn", "Te", "Te", "Te", "Te", "Zn", "Zn", "Te", "Zn", "Te", "Zn", "Te", "Zn", "Zn", "Te", "Te", "Te", "Te", "Zn", "Zn", "Zn", "Te", "Te", "Te", "Zn", "Zn", "Zn", "Te", "Te", "Te", "Zn", "Zn", "Zn", "Te", "Te", "Te", "Zn", "Zn", "Zn", "Te", "Te", "Te", "Zn", "Zn", "Zn", "Te", "Te", "Te", "Zn", "Zn", "Zn", "Te", "Zn", "Te", "Zn", "Te", "Zn", "Zn", "Zn", "Zn", "Te", "Te", "Te", "Te", "Te", "Te", "Zn", "Pd", "Zn", "Pd", "Zn", "Pd", "Pd", "Pd", "Pd", "Pd", "Pd", "Pd", "Pd", "Si", "Si", "Pd", "Si", "Pd", "Si", "Si", "Si", "Pd", "Pd", "Pd", "Pd", "Pd", "Pd", "Pd", "Pd", "Pd", "Pd", "Si", "Si", "Pd", "Pd", "Si", "Si", "Si", "Si", "Pd", "Pd", "Pd", "Pd", "Pd", "Pd", "Pd", "Pd", "Pd", "Pd"], "cartesian_positions_angstrom": [[-8.576, 1.95, -16.071], [-2.179, 4.921, -16.095], [-11.246, 1.297, -15.844], [-4.699, 4.321, -15.736], [-11.085, 4.959, -15.638], [-4.608, 1.857, -15.56], [-0.595, 1.923, -15.136], [-7.097, 4.974, -15.114], [-0.273, 5.681, -14.966], [-6.74, 2.689, -14.781], [-2.77, 0.574, -14.458], [-9.241, 3.768, -14.372], [-11.976, 3.385, -14.086], [-5.494, 0.164, -13.964], [-8.283, 0.613, -13.842], [-1.934, 3.731, -13.862], [-10.912, 5.889, -13.37], [-4.391, 2.794, -13.29], [-0.25, 1.308, -12.795], [-3.684, 5.19, -12.492], [-0.222, 4.913, -12.398], [-10.594, 2.09, -12.229], [-8.879, 5.009, -12.154], [-6.582, 1.759, -12.078], [-2.554, 1.783, -11.719], [-4.34, 4.705, -9.806], [-0.015, 4.585, -9.735], [-10.829, 3.069, -9.707], [-6.419, 3.09, -9.706], [-8.622, 4.549, -9.635], [-2.223, 3.184, -9.495], [-10.82, 1.52, -7.58], [0.002, 6.116, -7.573], [-6.465, 1.544, -7.565], [-4.336, 6.109, -7.574], [-8.633, 0.064, -7.526], [-2.168, 1.499, -7.507], [0.0, 4.586, -5.405], [-8.647, 4.586, -5.405], [-4.324, 4.586, -5.405], [-10.809, 3.057, -5.405], [-6.486, 3.057, -5.405], [-2.162, 3.057, -5.405], [-10.809, 1.529, -3.243], [-6.486, 1.529, -3.243], [-2.162, 1.529, -3.243], [-8.647, 0.0, -3.243], [-4.324, 0.0, -3.243], [0.0, 0.0, -3.243], [-8.647, 4.586, -1.081], [-4.324, 4.586, -1.081], [0.0, 4.586, -1.081], [-6.486, 3.057, -1.081], [-2.162, 3.057, -1.081], [-10.809, 3.057, -1.081], [-6.486, 1.529, 1.081], [-2.162, 1.529, 1.081], [-10.809, 1.529, 1.081], [-4.324, 0.0, 1.081], [0.0, 0.0, 1.081], [-8.647, 0.0, 1.081], [-4.324, 4.586, 3.243], [0.0, 4.586, 3.243], [-8.647, 4.586, 3.243], [-2.162, 3.057, 3.243], [-10.809, 3.057, 3.243], [-6.486, 3.057, 3.243], [-2.162, 1.529, 5.405], [-10.809, 1.529, 5.405], [-6.486, 1.529, 5.405], [0.0, 0.0, 5.405], [-8.647, 0.0, 5.405], [-4.324, 0.0, 5.405], [-8.654, 4.533, 7.476], [-6.454, 3.099, 7.55], [-4.295, 4.609, 7.569], [-10.834, 3.05, 7.588], [-0.012, 4.58, 7.575], [-2.171, 3.017, 7.62], [-8.597, 6.162, 9.487], [-4.251, 0.194, 9.593], [-0.077, 0.03, 9.696], [-10.789, 1.517, 9.747], [-6.485, 1.589, 9.719], [-2.119, 1.663, 9.906], [-8.622, 4.761, 11.729], [-4.111, 4.519, 11.802], [-0.17, 4.815, 12.062], [-9.924, 2.196, 12.203], [-3.565, 0.991, 12.343], [-6.825, 1.744, 12.42], [-6.327, 5.417, 13.0], [-12.695, 2.456, 13.077], [-2.244, 3.354, 13.472], [-11.547, 0.073, 13.684], [-8.744, 0.472, 13.679], [-5.077, 2.968, 13.756], [-1.302, 0.388, 14.079], [-7.861, 3.28, 14.229], [-3.869, 5.411, 14.548], [-10.45, 2.434, 14.646], [-3.5, 1.589, 14.762], [-10.076, 4.72, 14.898], [-12.486, 4.055, 15.454], [-6.038, 4.625, 15.317], [-5.941, 0.96, 15.455], [-12.506, 1.525, 15.388], [-8.531, 1.588, 15.895], [-2.045, 4.644, 15.812], [-8.18, 5.4, 16.172], [-1.694, 2.36, 16.079], [-10.742, 0.307, 16.562], [-4.236, 3.387, 16.559], [-0.555, 6.077, 16.937], [-6.98, 3.038, 16.953], [-9.741, 3.292, 17.306], [-3.296, 0.31, 17.221], [-12.309, 2.337, 17.75], [-5.801, 5.407, 17.761], [-11.972, 4.63, 17.977], [-5.465, 1.58, 17.972], [-1.502, 3.98, 18.494], [-7.957, 0.961, 18.493], [-1.501, 1.55, 18.477], [-7.942, 4.62, 18.526], [-10.451, 1.587, 19.004], [-3.964, 4.624, 18.988], [-10.116, 5.394, 19.191], [-3.656, 2.328, 19.246], [-12.679, 0.242, 19.695], [-6.15, 3.389, 19.786], [-2.457, 6.077, 20.049], [-8.895, 3.053, 20.084], [-11.677, 3.328, 20.38], [-5.19, 0.291, 20.461], [-1.276, 2.327, 20.841], [-7.762, 5.474, 20.867]]}}], "notes_on_the_results": {"notes": ["in cell 2 the two interfaces together are rich in the semiconductor's anions, as the search could choose among a face's endings and add atoms; a real contact with fewer to draw on could have another barrier", "the search could add or remove atoms at the chemical potentials given, as if from a reservoir, and the interface energy includes what that gained; had the two crystals been their only source, with pure elements left over, the same cells would give 1.43 J/m², or less if those elements reacted in turn", "the calculated gap is 0.2 to 0.4 eV narrower than the measured one"]}, "run_times": ["structure search with the learned potential PET-MAD, 5 runs (137 to 216 atoms): 511 to 1,110 s each on 16 vCPUs (AMD EPYC, Intel Xeon).", "r²SCAN relaxation in our DFT code, 2 runs (137 to 144 atoms): 159 to 236 s each on 16 vCPUs (AMD EPYC, Intel Xeon).", "r²SCAN single point in our DFT code (144 atoms): 546 s on 60 vCPUs (Intel Xeon).", "r²SCAN relaxation in our DFT code, 2 runs (204 to 216 atoms): 264 to 304 s each on 60 vCPUs (Intel Xeon).", "r²SCAN single point in our DFT code, 2 runs (204 to 216 atoms): 215 to 300 s each on 60 vCPUs (Intel Xeon).", "r²SCAN single point in our DFT code (137 atoms): 172 s on 16 vCPUs (AMD EPYC)."]}